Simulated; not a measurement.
{"material": "amorphous As₃₈Te₆₂", "family": "selector and phase-change alloys", "design": {"base": "Te", "second": "As", "second_percent": 38, "third": null, "third_percent": 0, "fourth": null, "fourth_percent": 0}, "nominal_atomic_percent": {"As": 38.0, "Te": 62.0}, "method": "One cell of this glass. A learned potential (a NEP) made a melt of about 100 atoms at 1400 K. The DFT code then cooled it on r²SCAN+rVV10's own forces, from 1200 to 300 K at 14 K/ps under 0.3 GPa, at Γ, with large-core PAW datasets, a cutoff of 300 eV, a smearing of 0.15 eV, steps of 12 fs and a loose convergence of the electrons. It then relaxed the atoms and the volume at 0 K, with its usual datasets. One cell's values scatter about the glass's. The load was chosen to bring six trial glasses near their measured densities when a learned potential cooled them. So fast a quench leaves more disorder than a real glass has, and the composition may really crystallise or unmix. The DFT code calculated the cells in r²SCAN+rVV10 at Γ, without spin. A cell counts as relaxed if no force is over 0.15 eV/Å. A learned potential proposes how the ions follow a strain or a field, and directions in which it slides are pinned. That can leave one cell's modulus a fifth too high. The moduli are Voigt's averages, an upper bound. Neighbours are counted within 0.4 Å of the sum of their covalent radii but not across four-membered rings, and their means are over the atoms. The mean bond length averages each kind of bond's median. The formation energy is from the elements' crystals, in the same build and at the same cutoff but on their own k-meshes, with no correction. The electrons' responses are plain r²SCAN's. ε∞ and the Born charges are by perturbation theory, on a shifted 2×2×2 mesh. The spectrum is the DFT code's, of independent electrons on a 2×2×2 mesh, with the empty bands raised by HSE06's shift. Tauc's line is fitted where α is 100,000 to 400,000 per cm. The index is at 1550 nm, from that spectrum alone. The index leaves out the defects' absorption, below the Tauc gap or under 0.25 eV in r²SCAN. From that cut up to the foot of the range of Tauc's fit, or to 0.2 eV above the cut if that is higher, ε₂ is capped by a curve of Tauc's form, (1 − cut/E)², which is scaled to meet the spectrum there, so that ε₂ falls to zero with no step. That shape is a choice. The cut, and the share of ε₂ that the cap keeps, are the whole glass's. A nearly gapless cell's index can be a fifth from the others'. In plain r²SCAN this cell's gap is 0.68 eV at Γ, but 0.54 eV on the spectrum's mesh, so a gap at Γ overstates its band gap.", "check_against_measurements": "None of these values has been checked against measurements.", "atoms_in_the_cell": {"As": 38, "Te": 62}, "density_g_per_cm3": 5.246, "youngs_modulus_gpa": null, "mean_coordination": 2.44, "mean_bond_length_angstrom": 2.655, "formation_energy_ev_per_atom": 0.113, "static_dielectric_constant": 20.763, "refractive_index": 3.986, "tauc_gap_ev": 0.809, "bulk_modulus_gpa": null, "shear_modulus_gpa": null, "electronic_dielectric_constant": 14.104, "hse06_gap_between_levels_at_gamma_ev": 0.965, "failures": [], "structure_relaxed_by_dft": {"cubic_cell_side_angstrom": 15.045, "positions_angstrom": {"As": [[7.897, 12.864, 2.675], [13.809, 10.602, 2.151], [13.672, 3.027, 12.212], [1.233, 10.711, 4.764], [6.922, 0.683, 10.704], [8.546, 4.041, 9.835], [10.111, 7.096, 14.824], [4.89, 12.474, 11.85], [10.6, 9.539, 14.83], [12.45, 7.935, 14.863], [7.631, 14.252, 6.974], [5.611, 5.485, 1.989], [12.036, 10.309, 8.621], [0.106, 12.609, 7.401], [7.983, 7.22, 11.256], [10.041, 1.009, 4.245], [2.873, 6.298, 4.44], [6.659, 12.392, 13.588], [4.398, 5.482, 10.406], [10.028, 12.021, 3.621], [9.404, 0.583, 8.161], [12.382, 4.549, 1.819], [1.878, 11.165, 8.383], [12.416, 8.527, 2.224], [2.962, 10.041, 6.406], [14.463, 14.138, 12.437], [9.189, 12.302, 7.154], [8.504, 10.86, 5.256], [3.041, 4.478, 12.17], [3.503, 13.866, 6.137], [9.531, 5.435, 7.967], [2.998, 4.878, 7.198], [0.467, 14.837, 1.553], [1.247, 13.106, 5.263], [0.626, 9.28, 1.244], [14.656, 12.409, 10.659], [3.519, 3.938, 4.991], [7.494, 2.046, 8.666]], "Te": [[9.227, 6.991, 4.137], [6.103, 3.982, 5.368], [12.207, 12.726, 9.687], [3.493, 1.518, 0.882], [5.038, 3.042, 13.02], [8.656, 3.899, 2.962], [0.765, 2.379, 2.237], [7.544, 11.458, 9.104], [10.274, 3.339, 0.759], [11.999, 5.27, 8.887], [7.621, 10.354, 1.634], [6.114, 5.552, 7.609], [6.52, 14.868, 14.503], [8.707, 1.524, 12.461], [12.064, 14.129, 1.562], [13.059, 7.253, 7.294], [4.883, 9.131, 9.483], [2.99, 6.704, 13.598], [14.067, 14.033, 3.591], [8.476, 13.518, 10.706], [14.962, 4.17, 14.156], [6.302, 2.899, 1.715], [2.559, 10.532, 2.531], [2.996, 5.904, 1.828], [2.653, 0.662, 13.293], [13.394, 10.864, 6.394], [7.541, 0.371, 4.654], [12.73, 1.514, 14.149], [4.178, 9.962, 12.103], [11.882, 14.51, 12.405], [13.834, 8.779, 9.814], [10.527, 2.306, 6.469], [10.452, 10.358, 12.364], [13.143, 12.026, 0.051], [7.306, 4.657, 13.343], [7.788, 9.605, 12.37], [2.951, 14.134, 2.111], [0.192, 6.54, 12.647], [13.281, 2.724, 3.477], [2.648, 12.946, 13.18], [0.245, 1.165, 10.933], [5.308, 11.232, 0.495], [5.005, 7.85, 4.267], [3.754, 3.251, 9.1], [10.582, 2.647, 10.699], [14.727, 7.505, 2.991], [13.488, 1.258, 8.69], [11.476, 5.346, 4.214], [8.946, 14.41, 0.792], [0.34, 5.251, 10.083], [10.319, 6.476, 12.288], [14.233, 10.406, 12.251], [2.657, 7.289, 9.574], [11.083, 13.827, 5.248], [0.286, 1.678, 6.78], [3.148, 13.419, 8.686], [4.801, 11.707, 5.588], [6.535, 8.126, 6.661], [6.024, 6.697, 14.664], [9.03, 7.902, 8.899], [10.345, 9.039, 5.763], [0.37, 4.483, 6.923]]}}, "notes_on_the_results": {"why_null": "Values of youngs_modulus_gpa, bulk_modulus_gpa and shear_modulus_gpa that aren't known to be sound are left out."}, "run_times": ["melt and quench on a learned NEP in LAMMPS, and an anneal on PET-MAD-S 1.6, of which only 4 hot melts are used here, 6 runs (100 atoms): 661 to 694 s each on 4 vCPUs (Intel Xeon).", "r²SCAN+rVV10 dynamics in the DFT code, for one of a quench's four stages, 16 runs (100 atoms): 159 to 242 s each on one H100.", "r²SCAN+rVV10 relaxation, 4 runs (100 atoms): 120 to 195 s each on 8 vCPUs (AMD EPYC).", "r²SCAN optical spectrum and HSE06 levels in the DFT code, 4 runs (100 atoms): 134 to 466 s each on 16 vCPUs (AMD EPYC, Intel Xeon).", "r²SCAN+rVV10 elastic constants in the DFT code, with the ions' moves proposed by the learned potential PET-MAD-S 1.6, 4 runs (100 atoms): 185 to 339 s each on 16 vCPUs (AMD EPYC, Intel Xeon).", "r²SCAN response to a field in the DFT code, 4 runs (100 atoms): 23 to 33 s each on one H100.", "r²SCAN+rVV10 force constants in the DFT code, along moves proposed by the learned potential PET-MAD-S 1.6, 4 runs (100 atoms): 100 to 180 s each on 16 vCPUs (AMD EPYC)."]}